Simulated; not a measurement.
{"series": "CH3C(O)NCH2* + O* → CH3C(O)NCH* + OH*, on the clean faces of conductors", "what_changes": "the face", "about": "These values are gathered from the members' own records, and the series may have further members that aren't given here. A pair of members is compared in the methods that have both. The methods disagree on it if two put it in opposite orders, each by more than any stated margin, and it's otherwise too close to tell if one is within that margin. Signs are counted likewise. A percentage is null where the mean size is within the margin. Agreement between methods doesn't show that they're right.", "quantities": [{"quantity": "the reaction's energy, in eV", "methods_and_checks": ["Plane-wave PAW DFT. rev-vdW-DF2 made the structures and vibrations, from starts that learned potentials proposed, and r²SCAN+rVV10, optB88-vdW and RPBE are single points on those structures. optB88-vdW is close kin to rev-vdW-DF2, so their agreement shows little, and RPBE has no dispersion, so it binds large fragments too weakly. A star marks what is adsorbed. Each fragment is alone in its cell on a clean face, where a film that grows is crowded and rough. Energies are electronic, with no zero-point energy unless they say so. Against 9 binding energies of H, O and small molecules on Ru, Rh and Ir, derived from measurements, the mean absolute error was 0.33 eV (29% of the mean size) in rev-vdW-DF2, 0.49 (43%) in r²SCAN+rVV10, 0.33 (29%) in optB88-vdW and 0.29 (25%) in RPBE. In rev-vdW-DF2, all of them were too strong. RPBE's error is mostly that of NH₃ and two alkanes, which it binds too weakly or not at all. In rev-vdW-DF2, 7 differences between them of over 0.2 eV (0.61 on average) were 25% off, and 100% had the right sign. So rev-vdW-DF2 missed our pass mark (0.2 eV and 25%, with differences under 50% off and 85% right in sign). Trends between faces are barely tested. No measured case had a halogen, a precursor or a large ligand, or was on Mo or a compound."], "members": [{"member": "Co(0001)", "rev-vdW-DF2": 0.23, "r²SCAN+rVV10": 0.02, "optB88-vdW": 0.31, "RPBE": 0.28}, {"member": "Cu(111)", "rev-vdW-DF2": 0.2, "r²SCAN+rVV10": 0.16, "optB88-vdW": 0.25, "RPBE": 0.23}, {"member": "Ir(111)", "rev-vdW-DF2": 0.47, "r²SCAN+rVV10": 0.43, "optB88-vdW": 0.53, "RPBE": 0.45}, {"member": "Ni(111)", "rev-vdW-DF2": 0.28, "r²SCAN+rVV10": 0.14, "optB88-vdW": 0.34, "RPBE": 0.37}, {"member": "Rh(111)", "rev-vdW-DF2": 0.38, "r²SCAN+rVV10": 0.3, "optB88-vdW": 0.45, "RPBE": 0.45}, {"member": "Ru(0001)", "rev-vdW-DF2": 0.7, "r²SCAN+rVV10": 0.71, "optB88-vdW": 0.76, "RPBE": 0.71}, {"member": "Ru(10-15)", "rev-vdW-DF2": 0.38, "r²SCAN+rVV10": 0.4, "optB88-vdW": 0.42, "RPBE": 0.52}], "agreement": {"margin": 0.05, "all methods but RPBE": {"on_each_member's_sign": {"agree": 6, "disagree": 0, "too_close_to_tell": 1}, "on_each_pair's_order": {"agree": 16, "disagree": 1, "too_close_to_tell": 4}}, "all methods": {"on_each_member's_sign": {"agree": 6, "disagree": 0, "too_close_to_tell": 1}, "on_each_pair's_order": {"agree": 15, "disagree": 2, "too_close_to_tell": 4}}, "r²SCAN+rVV10 against rev-vdW-DF2": {"on_each_member's_sign": {"agree": 6, "disagree": 0, "too_close_to_tell": 1}, "on_each_pair's_order": {"agree": 16, "disagree": 0, "too_close_to_tell": 5}, "mean_difference": -0.0686, "mean_absolute_difference_as_percent_of_the_mean_size": 20.5, "mean_absolute_difference_in_changes_between_members_as_percent_of_their_mean_size": 49.5}, "optB88-vdW against rev-vdW-DF2": {"on_each_member's_sign": {"agree": 7, "disagree": 0}, "on_each_pair's_order": {"agree": 18, "disagree": 0, "too_close_to_tell": 3}, "mean_difference": 0.06, "mean_absolute_difference_as_percent_of_the_mean_size": 15.9, "mean_absolute_difference_in_changes_between_members_as_percent_of_their_mean_size": 7.7}, "RPBE against rev-vdW-DF2": {"on_each_member's_sign": {"agree": 7, "disagree": 0}, "on_each_pair's_order": {"agree": 16, "disagree": 1, "too_close_to_tell": 4}, "mean_difference": 0.0529, "mean_absolute_difference_as_percent_of_the_mean_size": 15.5, "mean_absolute_difference_in_changes_between_members_as_percent_of_their_mean_size": 32.7}}}, {"quantity": "the barrier, as the rise from the reactants to the highest of them, the top and the products, in eV", "methods_and_checks": ["Plane-wave PAW DFT. rev-vdW-DF2 made the structures and vibrations, from starts that learned potentials proposed, and r²SCAN+rVV10, optB88-vdW and RPBE are single points on those structures. optB88-vdW is close kin to rev-vdW-DF2, so their agreement shows little, and RPBE has no dispersion, so it binds large fragments too weakly. A star marks what is adsorbed. Each fragment is alone in its cell on a clean face, where a film that grows is crowded and rough. Energies are electronic, with no zero-point energy unless they say so. Against 15 barriers of small molecules on Ru, Rh, Ir and NiAl, derived from measurements (three are those of functionals that match molecular beams, one of them RPBE), the mean absolute error was 0.41 eV (46% of the mean size) in rev-vdW-DF2, 0.50 (55%) in r²SCAN+rVV10, 0.35 (39%) in optB88-vdW and 0.16 (18%) in RPBE. On average rev-vdW-DF2 put the 7 from the gas 0.56 eV (77%) too low, the 5 splittings on the surface 0.29 eV (31%) too low and the 3 recombinations 0.28 eV (22%) too high. In rev-vdW-DF2, 29 differences between them of over 0.2 eV (0.87 on average) were 58% off, and 86% had the right sign. So rev-vdW-DF2 missed our pass mark (0.2 eV and 25%, with differences under 50% off and 85% right in sign). RPBE met it. Trends between faces are barely tested. No measured case had a halogen, a precursor or a large ligand, or was on Mo or a silicide."], "members": [{"member": "Co(0001)", "rev-vdW-DF2": 1.1, "r²SCAN+rVV10": 0.9, "optB88-vdW": 1.2, "RPBE": 1.13}, {"member": "Cu(111)", "rev-vdW-DF2": 0.99, "r²SCAN+rVV10": 1.1, "optB88-vdW": 1.05, "RPBE": 0.99}, {"member": "Ir(111)", "rev-vdW-DF2": 1.41, "r²SCAN+rVV10": 1.53, "optB88-vdW": 1.43, "RPBE": 1.37}, {"member": "Ni(111)", "rev-vdW-DF2": 1.39, "r²SCAN+rVV10": 1.34, "optB88-vdW": 1.48, "RPBE": 1.45}, {"member": "Rh(111)", "rev-vdW-DF2": 1.52, "r²SCAN+rVV10": 1.64, "optB88-vdW": 1.54, "RPBE": 1.49}, {"member": "Ru(0001)", "rev-vdW-DF2": 1.63, "r²SCAN+rVV10": 1.71, "optB88-vdW": 1.74, "RPBE": 1.68}, {"member": "Ru(10-15)", "rev-vdW-DF2": 1.48, "r²SCAN+rVV10": 1.59, "optB88-vdW": 1.53, "RPBE": 1.82}], "agreement": {"margin": 0.05, "all methods but RPBE": {"on_each_member's_sign": {"agree": 7, "disagree": 0}, "on_each_pair's_order": {"agree": 17, "disagree": 1, "too_close_to_tell": 3}}, "all methods": {"on_each_member's_sign": {"agree": 7, "disagree": 0}, "on_each_pair's_order": {"agree": 15, "disagree": 3, "too_close_to_tell": 3}}, "r²SCAN+rVV10 against rev-vdW-DF2": {"on_each_member's_sign": {"agree": 7, "disagree": 0}, "on_each_pair's_order": {"agree": 18, "disagree": 1, "too_close_to_tell": 2}, "mean_difference": 0.0414, "mean_absolute_difference_as_percent_of_the_mean_size": 8.3, "mean_absolute_difference_in_changes_between_members_as_percent_of_their_mean_size": 46.7}, "optB88-vdW against rev-vdW-DF2": {"on_each_member's_sign": {"agree": 7, "disagree": 0}, "on_each_pair's_order": {"agree": 18, "disagree": 0, "too_close_to_tell": 3}, "mean_difference": 0.0643, "mean_absolute_difference_as_percent_of_the_mean_size": 4.7, "mean_absolute_difference_in_changes_between_members_as_percent_of_their_mean_size": 16.5}, "RPBE against rev-vdW-DF2": {"on_each_member's_sign": {"agree": 7, "disagree": 0}, "on_each_pair's_order": {"agree": 17, "disagree": 1, "too_close_to_tell": 3}, "mean_difference": 0.0586, "mean_absolute_difference_as_percent_of_the_mean_size": 5.8, "mean_absolute_difference_in_changes_between_members_as_percent_of_their_mean_size": 48.1}}}]}